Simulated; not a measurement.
{"formula": "LiH", "space_group": "Fm-3m", "property": "relaxed structure and ground state", "method": {"name": "PBE", "program": "VASP 6.6.1", "in_general": "The crystal is relaxed with density functional theory in VASP, a plane-wave PAW code, using PBE, a GGA functional, with spin. DFT starts from a learned potential's guess (PET-MAD or PET-OMat) where that lies near the starting structure, and from the starting structure too where the guess goes far. A few collinear magnetic orders are tried wherever a moment survives, and the relaxation keeps the starting symmetry unless such an order lowers it. All this is at 0 K, for perfectly ordered crystals, without zero-point energy, spin–orbit coupling, a Hubbard U or long-range dispersion forces. VASP gives the energies, forces and stresses, and our own optimiser moves the atoms and the cell, with the stress corrected for the finite cutoff."}, "structure": {"cell": {"a": 4.007}, "sites": [["Li", "4a", 0, 0, 0], ["H", "4b", 0.5, 0.5, 0.5]], "relaxed_in": "PBE", "starting_structure": "a measured one, of the deuterated compound, from the Crystallography Open Database", "before_relaxation": {"space_group": "Fm-3m", "cell": {"a": 4.074}, "sites": [["Li", "4a", 0, 0, 0], ["H", "4b", 0.5, 0.5, 0.5]]}}, "values": {"volume_Å3_per_atom": 8.04, "density_g_per_cm3": 0.82, "formation_energy_eV_per_atom": -0.417, "band_gap_eV": 2.98, "least_direct_gap_eV": 2.98, "magnetic_order": "none"}, "measured": ["Measured at an unlisted temperature: a = 4.074 Å (Wu et al., Acta Crystallographica B, 2007; COD 2102764). That crystal had deuterium in place of hydrogen. The relaxed volume is 4.8% smaller."], "notes_on_the_results": {"notes": ["Relaxed LiH: space group Fm-3m, 2 atoms in the primitive cell, 8.04 Å³ per atom, 0.82 g/cm³", "Neighbours: Li has 6 H at 2.00 Å [LiH₆ octahedron]. H has 6 Li at 2.00 Å. The shortest Li–Li distance is 2.83 Å.", "Formation energy: −0.417 eV per atom, from bcc Li (space group Im-3m) and H₂ molecules.", "Magnetism: no moments survive from a start with parallel spins.", "Band gap (PBE): 2.98 eV, direct, at X."]}, "run_times": {"this_calculation": ["VASP, PBE single point, 2 runs (2 atoms): 4 s (11×11×11 k-mesh) and 7 s (7×7×7 k-mesh, spin-polarised, light settings) on 16 vCPUs (AMD EPYC).", "The learned potential PET-OMat, finite-difference Hessian to precondition DFT's relaxation (2 atoms): 9 s on 4 vCPUs (AMD EPYC).", "VASP, PBE relaxation (2 atoms, 7×7×7 k-mesh, 3 steps): 17 s on 16 vCPUs (AMD EPYC).", "VASP, PBE single point with band energies (2 atoms, 8×8×8 k-mesh, bands at 145 k-points): 9 s on 16 vCPUs (AMD EPYC).", "Together these used 10 vCPU-minutes."]}}